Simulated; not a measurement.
{"material": "amorphous Ga₀.₆Ti₀.₄O₁.₇ on GaN", "family": "amorphous insulators on GaN and silicon carbide", "design": {"channel": "GaN", "host": "Ga", "guest": "Ti", "share": 0.4, "nitrogen": 0}, "what": "one periodic stack of amorphous Ga₀.₆Ti₀.₄O₁.₇ and GaN(0001), with two interfaces", "formula": "Ga146Ti17H18N120O82", "method": "Quenched from the melt with the learned potential PET-MAD, and partly relaxed in r²SCAN with the channel's inner planes held. The barriers use this stack's line-up, HSE06 edges for the channel, and dielectric-dependent PBE0 edges for the vibrating glass. The channel is two mirrored halves, whose backs are capped with hydrogen and face each other across a gap.", "check_against_measurements": {"summary": "Barriers for holes were compared with 18 photoemission values from three groups, mostly of simple oxides on GaN. A change of insulator within one group's values was 0.63 eV off, against 1.03 eV for predicting no change, but among the metal oxides alone it was hardly better than predicting no change. Barriers for electrons failed the same check (1.6 eV off, no better than no change), and oxynitrides, the interface's own dipole and the other properties are unchecked.", "properties": {"barrier for holes": {"bar": "missed, with an error in a change of 0.63 eV, where 0.5 was allowed and predicting no change gives 1.03", "least_change_taken_as_resolved": "0.65 eV"}}, "failed": {"barrier for electrons": "an error in a change of 1.63 eV, against a bar of 0.50 and 1.60 for predicting no change"}}, "known_limit": "Against 12 measured cases on GaN and SiC, ten of this method's conduction edges were within about 0.8 eV, as often high as low. MgO's was about 3 eV too low, and that of an oxide of Al and Ti 1.5 eV too high. So a change in the barrier for electrons between insulators was no better than predicting none.", "caveats": ["By our own rule, a cell is partly crystallised if its cations' strongest Bragg peak is over half a perfect crystal's. Glassy ones have 0.15 to 0.4 of it, and some lie between.", "The hybrid's gaps of these glasses can miss those of real films by about 2 eV either way. Silica's is 9.9 eV against a measured 8.9 (Afanas'ev and Stesmans, 2000), and MgO's barriers on GaN are 2.3 eV for holes and 0.1 for electrons, against a measured 1.2 and 2.8 (Supardan and colleagues, 2019)."], "against_photoemission": "This very pair wasn't compared. In the check's Ga₂O₃ on GaN, the insulator's conduction edge over the channel's valence edge is 0.38 eV below one group's measured value, and the barrier for holes is within 0.1 eV of one group's measured value. This design may miss by another amount.", "quench_ps": 14.4, "partly_crystallised": false, "strongest_bragg_peak_of_the_cations": 0.274, "barriers_ev": {"electrons": 0.965, "holes": 1.447}, "r2scan_gap_at_one_k_point_ev": 2.381, "largest_force_left_ev_angstrom": 0.101, "structure_from_learned_potential": {"lattice_angstrom": [[9.567, 5.524, 0.0], [-9.567, 5.524, 0.0], [0.0, 0.0, 46.144]], "sites_fractional": [["Ga", 0.003, 0.5033, 0.6096], ["Ga", 0.1615, 0.8337, 0.6069], ["Ga", 0.993, 0.9965, 0.6087], ["Ga", 0.1697, 0.3308, 0.6079], ["Ga", 0.3331, 0.6646, 0.6076], ["Ga", 0.3337, 0.1623, 0.6066], ["Ga", 0.5023, 0.495, 0.6091], ["Ga", 0.6658, 0.8363, 0.605], ["Ga", 0.4931, 0.9927, 0.6081], ["Ga", 0.6684, 0.329, 0.6095], ["Ga", 0.8309, 0.6642, 0.607], ["Ga", 0.8326, 0.165, 0.608], ["N", 0.1657, 0.6672, 0.5945], ["N", 0.3291, 0.9964, 0.5929], ["N", 0.1643, 0.1624, 0.5947], ["N", 0.3365, 0.4973, 0.5944], ["N", 0.4948, 0.8297, 0.5929], ["N", 0.5027, 0.33, 0.5941], ["N", 0.6635, 0.6651, 0.5946], ["N", 0.8336, 0.0027, 0.5924], ["N", 0.6628, 0.1609, 0.5949], ["N", 0.8354, 0.4975, 0.5945], ["N", 0.9942, 0.8316, 0.5935], ["N", 0.0028, 0.3357, 0.5958], ["Ga", 0.1663, 0.6666, 0.552], ["Ga", 0.3329, 0.9995, 0.5513], ["Ga", 0.166, 0.1657, 0.5521], ["Ga", 0.3343, 0.4997, 0.5521], ["Ga", 0.4987, 0.833, 0.5512], ["Ga", 0.5008, 0.3331, 0.5519], ["Ga", 0.6659, 0.6659, 0.5518], ["Ga", 0.8341, 0.001, 0.5511], ["Ga", 0.6659, 0.1659, 0.5524], ["Ga", 0.8339, 0.4993, 0.5522], ["Ga", 0.9992, 0.8335, 0.5516], ["Ga", 0.0005, 0.3341, 0.5525], ["N", 0.0, 0.5, 0.5379], ["N", 0.1667, 0.8333, 0.5379], ["N", 0.0, 0.0, 0.5379], ["N", 0.1667, 0.3333, 0.5379], ["N", 0.3333, 0.6667, 0.5379], ["N", 0.3333, 0.1667, 0.5379], ["N", 0.5, 0.5, 0.5379], ["N", 0.6667, 0.8333, 0.5379], ["N", 0.5, 0.0, 0.5379], ["N", 0.6667, 0.3333, 0.5379], ["N", 0.8333, 0.6667, 0.5379], ["N", 0.8333, 0.1667, 0.5379], ["Ga", 0.0, 0.5, 0.4955], ["Ga", 0.1667, 0.8333, 0.4955], ["Ga", 0.0, 0.0, 0.4955], ["Ga", 0.1667, 0.3333, 0.4955], ["Ga", 0.3333, 0.6667, 0.4955], ["Ga", 0.3333, 0.1667, 0.4955], ["Ga", 0.5, 0.5, 0.4955], ["Ga", 0.6667, 0.8333, 0.4955], ["Ga", 0.5, 0.0, 0.4955], ["Ga", 0.6667, 0.3333, 0.4955], ["Ga", 0.8333, 0.6667, 0.4955], ["Ga", 0.8333, 0.1667, 0.4955], ["N", 0.1667, 0.6667, 0.4816], ["N", 0.3333, 1.0, 0.4816], ["N", 0.1667, 0.1667, 0.4816], ["N", 0.3333, 0.5, 0.4816], ["N", 0.5, 0.8333, 0.4816], ["N", 0.5, 0.3333, 0.4816], ["N", 0.6667, 0.6667, 0.4816], ["N", 0.8333, 1.0, 0.4816], ["N", 0.6667, 0.1667, 0.4816], ["N", 0.8333, 0.5, 0.4816], ["N", 0.0, 0.8333, 0.4816], ["N", 1.0, 0.3333, 0.4816], ["Ga", 0.1667, 0.6667, 0.4392], ["Ga", 0.3333, 1.0, 0.4392], ["Ga", 0.1667, 0.1667, 0.4392], ["Ga", 0.3333, 0.5, 0.4392], ["Ga", 0.5, 0.8333, 0.4392], ["Ga", 0.5, 0.3333, 0.4392], ["Ga", 0.6667, 0.6667, 0.4392], ["Ga", 0.8333, 1.0, 0.4392], ["Ga", 0.6667, 0.1667, 0.4392], ["Ga", 0.8333, 0.5, 0.4392], ["Ga", 0.0, 0.8333, 0.4392], ["Ga", 1.0, 0.3333, 0.4392], ["N", 0.0, 0.5, 0.4253], ["N", 0.1667, 0.8333, 0.4253], ["N", 0.0, 0.0, 0.4253], ["N", 0.1667, 0.3333, 0.4253], ["N", 0.3333, 0.6667, 0.4253], ["N", 0.3333, 0.1667, 0.4253], ["N", 0.5, 0.5, 0.4253], ["N", 0.6667, 0.8333, 0.4253], ["N", 0.5, 0.0, 0.4253], ["N", 0.6667, 0.3333, 0.4253], ["N", 0.8333, 0.6667, 0.4253], ["N", 0.8333, 0.1667, 0.4253], ["Ga", 0.0, 0.5, 0.3829], ["Ga", 0.1667, 0.8333, 0.3829], ["Ga", 0.0, 0.0, 0.3829], ["Ga", 0.1667, 0.3333, 0.3829], ["Ga", 0.3333, 0.6667, 0.3829], ["Ga", 0.3333, 0.1667, 0.3829], ["Ga", 0.5, 0.5, 0.3829], ["Ga", 0.6667, 0.8333, 0.3829], ["Ga", 0.5, 0.0, 0.3829], ["Ga", 0.6667, 0.3333, 0.3829], ["Ga", 0.8333, 0.6667, 0.3829], ["Ga", 0.8333, 0.1667, 0.3829], ["N", 0.1667, 0.6667, 0.369], ["N", 0.3333, 1.0, 0.369], ["N", 0.1667, 0.1667, 0.369], ["N", 0.3333, 0.5, 0.369], ["N", 0.5, 0.8333, 0.369], ["N", 0.5, 0.3333, 0.369], ["N", 0.6667, 0.6667, 0.369], ["N", 0.8333, 1.0, 0.369], ["N", 0.6667, 0.1667, 0.369], ["N", 0.8333, 0.5, 0.369], ["N", 0.0, 0.8333, 0.369], ["N", 1.0, 0.3333, 0.369], ["H", 0.3333, 1.0, 0.3469], ["H", 0.1667, 0.1667, 0.3469], ["H", 0.3333, 0.5, 0.3469], ["H", 0.5, 0.8333, 0.3469], ["H", 0.6667, 0.6667, 0.3469], ["H", 0.6667, 0.1667, 0.3469], ["H", 0.8333, 0.5, 0.3469], ["H", 0.0, 0.8333, 0.3469], ["H", 1.0, 0.3333, 0.3469], ["Ga", 0.9972, 0.4975, 0.9984], ["Ga", 0.1639, 0.8386, 0.9992], ["Ga", 0.002, 0.0073, 0.0018], ["Ga", 0.1675, 0.3392, 0.0016], ["Ga", 0.3309, 0.6725, 0.9994], ["Ga", 0.3284, 0.1707, 0.9995], ["Ga", 0.4983, 0.5098, 0.9992], ["Ga", 0.6636, 0.8382, 0.9996], ["Ga", 0.4953, 0.006, 0.0011], ["Ga", 0.6679, 0.3385, 0.9999], ["Ga", 0.8314, 0.6738, 0.9973], ["Ga", 0.8311, 0.1684, 0.0008], ["N", 0.1614, 0.6685, 0.0124], ["N", 0.3289, 0.004, 0.0143], ["N", 0.1686, 0.1746, 0.0153], ["N", 0.3338, 0.5086, 0.0146], ["N", 0.4968, 0.8388, 0.0139], ["N", 0.4994, 0.3405, 0.0121], ["N", 0.6669, 0.673, 0.0134], ["N", 0.8316, 0.0014, 0.0138], ["N", 0.6639, 0.1706, 0.0147], ["N", 0.8343, 0.5069, 0.0121], ["N", 0.9976, 0.836, 0.0134], ["N", 0.9974, 0.3341, 0.0145], ["Ga", 0.1659, 0.6667, 0.0554], ["Ga", 0.3326, 0.0004, 0.0563], ["Ga", 0.1676, 0.168, 0.0569], ["Ga", 0.334, 0.5015, 0.0564], ["Ga", 0.4995, 0.8337, 0.0561], ["Ga", 0.4999, 0.3344, 0.0554], ["Ga", 0.6672, 0.6675, 0.0557], ["Ga", 0.8328, 0.9999, 0.0562], ["Ga", 0.6663, 0.1671, 0.0565], ["Ga", 0.834, 0.5015, 0.0553], ["Ga", 0.9995, 0.8328, 0.0558], ["Ga", 0.9997, 0.3335, 0.0564], ["N", 0.0, 0.5, 0.0702], ["N", 0.1667, 0.8333, 0.0702], ["N", 0.0, 0.0, 0.0702], ["N", 0.1667, 0.3333, 0.0702], ["N", 0.3333, 0.6667, 0.0702], ["N", 0.3333, 0.1667, 0.0702], ["N", 0.5, 0.5, 0.0702], ["N", 0.6667, 0.8333, 0.0702], ["N", 0.5, 0.0, 0.0702], ["N", 0.6667, 0.3333, 0.0702], ["N", 0.8333, 0.6667, 0.0702], ["N", 0.8333, 0.1667, 0.0702], ["Ga", 0.0, 0.5, 0.1126], ["Ga", 0.1667, 0.8333, 0.1126], ["Ga", 0.0, 0.0, 0.1126], ["Ga", 0.1667, 0.3333, 0.1126], ["Ga", 0.3333, 0.6667, 0.1126], ["Ga", 0.3333, 0.1667, 0.1126], ["Ga", 0.5, 0.5, 0.1126], ["Ga", 0.6667, 0.8333, 0.1126], ["Ga", 0.5, 0.0, 0.1126], ["Ga", 0.6667, 0.3333, 0.1126], ["Ga", 0.8333, 0.6667, 0.1126], ["Ga", 0.8333, 0.1667, 0.1126], ["N", 0.1667, 0.6667, 0.1264], ["N", 0.3333, 1.0, 0.1264], ["N", 0.1667, 0.1667, 0.1264], ["N", 0.3333, 0.5, 0.1264], ["N", 0.5, 0.8333, 0.1264], ["N", 0.5, 0.3333, 0.1264], ["N", 0.6667, 0.6667, 0.1264], ["N", 0.8333, 1.0, 0.1264], ["N", 0.6667, 0.1667, 0.1264], ["N", 0.8333, 0.5, 0.1264], ["N", 0.0, 0.8333, 0.1264], ["N", 1.0, 0.3333, 0.1264], ["Ga", 0.1667, 0.6667, 0.1689], ["Ga", 0.3333, 1.0, 0.1689], ["Ga", 0.1667, 0.1667, 0.1689], ["Ga", 0.3333, 0.5, 0.1689], ["Ga", 0.5, 0.8333, 0.1689], ["Ga", 0.5, 0.3333, 0.1689], ["Ga", 0.6667, 0.6667, 0.1689], ["Ga", 0.8333, 1.0, 0.1689], ["Ga", 0.6667, 0.1667, 0.1689], ["Ga", 0.8333, 0.5, 0.1689], ["Ga", 0.0, 0.8333, 0.1689], ["Ga", 1.0, 0.3333, 0.1689], ["N", 0.0, 0.5, 0.1827], ["N", 0.1667, 0.8333, 0.1827], ["N", 0.0, 0.0, 0.1827], ["N", 0.1667, 0.3333, 0.1827], ["N", 0.3333, 0.6667, 0.1827], ["N", 0.3333, 0.1667, 0.1827], ["N", 0.5, 0.5, 0.1827], ["N", 0.6667, 0.8333, 0.1827], ["N", 0.5, 0.0, 0.1827], ["N", 0.6667, 0.3333, 0.1827], ["N", 0.8333, 0.6667, 0.1827], ["N", 0.8333, 0.1667, 0.1827], ["Ga", 0.0, 0.5, 0.2251], ["Ga", 0.1667, 0.8333, 0.2251], ["Ga", 0.0, 0.0, 0.2251], ["Ga", 0.1667, 0.3333, 0.2251], ["Ga", 0.3333, 0.6667, 0.2251], ["Ga", 0.3333, 0.1667, 0.2251], ["Ga", 0.5, 0.5, 0.2251], ["Ga", 0.6667, 0.8333, 0.2251], ["Ga", 0.5, 0.0, 0.2251], ["Ga", 0.6667, 0.3333, 0.2251], ["Ga", 0.8333, 0.6667, 0.2251], ["Ga", 0.8333, 0.1667, 0.2251], ["N", 0.1667, 0.6667, 0.239], ["N", 0.3333, 1.0, 0.239], ["N", 0.1667, 0.1667, 0.239], ["N", 0.3333, 0.5, 0.239], ["N", 0.5, 0.8333, 0.239], ["N", 0.5, 0.3333, 0.239], ["N", 0.6667, 0.6667, 0.239], ["N", 0.8333, 1.0, 0.239], ["N", 0.6667, 0.1667, 0.239], ["N", 0.8333, 0.5, 0.239], ["N", 0.0, 0.8333, 0.239], ["N", 1.0, 0.3333, 0.239], ["H", 0.3333, 1.0, 0.2611], ["H", 0.1667, 0.1667, 0.2611], ["H", 0.3333, 0.5, 0.2611], ["H", 0.5, 0.8333, 0.2611], ["H", 0.6667, 0.6667, 0.2611], ["H", 0.6667, 0.1667, 0.2611], ["H", 0.8333, 0.5, 0.2611], ["H", 0.0, 0.8333, 0.2611], ["H", 1.0, 0.3333, 0.2611], ["Ti", 0.6948, 0.5049, 0.6711], ["O", 0.8139, 0.0125, 0.753], ["O", 0.9831, 0.8304, 0.8413], ["O", 0.268, 0.957, 0.9089], ["Ti", 0.3611, 0.4742, 0.7274], ["O", 0.2039, 0.4163, 0.7459], ["O", 0.7139, 0.0818, 0.807], ["O", 0.9886, 0.4549, 0.9587], ["O", 0.8731, 0.42, 0.9046], ["O", 0.6986, 0.1543, 0.9162], ["Ti", 0.2739, 0.8214, 0.9312], ["Ga", 0.1175, 0.6115, 0.7725], ["O", 0.7503, 0.6522, 0.804], ["O", 0.4867, 0.8612, 0.9141], ["Ga", 0.6369, 0.007, 0.9428], ["O", 0.6514, 0.0264, 0.8669], ["Ga", 0.6663, 0.7579, 0.7116], ["O", 0.1609, 0.0112, 0.6903], ["Ga", 0.3411, 0.3104, 0.664], ["O", 0.4877, 0.0218, 0.9599], ["O", 0.1979, 0.3373, 0.6485], ["O", 0.6227, 0.2447, 0.7454], ["O", 0.0573, 0.7325, 0.7898], ["Ga", 0.816, 0.2964, 0.6745], ["O", 0.8813, 0.9648, 0.8047], ["Ga", 0.324, 0.1145, 0.8838], ["O", 0.8308, 0.9074, 0.6952], ["O", 0.8392, 0.1716, 0.6481], ["O", 0.1345, 0.6635, 0.9166], ["O", 0.6544, 0.8802, 0.6427], ["Ga", 0.3935, 0.7408, 0.6796], ["O", 0.9551, 0.7221, 0.6939], ["Ga", 0.3964, 0.1331, 0.8234], ["O", 0.0443, 0.882, 0.7452], ["Ti", 0.5814, 0.8299, 0.8795], ["Ga", 0.4801, 0.2632, 0.7636], ["O", 0.1819, 0.3855, 0.8556], ["O", 0.9431, 0.9792, 0.647], ["O", 0.3141, 0.1036, 0.751], ["Ga", 0.0255, 0.2859, 0.7314], ["O", 0.0029, 0.5679, 0.7398], ["O", 0.3211, 0.3066, 0.7042], ["O", 0.498, 0.2832, 0.8021], ["Ga", 0.5967, 0.1457, 0.8847], ["O", 0.4625, 0.1127, 0.8581], ["O", 0.2575, 0.7894, 0.6885], ["Ti", 0.1967, 0.9305, 0.7765], ["O", 0.0596, 0.3249, 0.9108], ["O", 0.6401, 0.74, 0.9082], ["O", 0.175, 0.8647, 0.9588], ["Ga", 0.1602, 0.4611, 0.6694], ["O", 0.9145, 0.5354, 0.8437], ["Ga", 0.9804, 0.8945, 0.6772], ["O", 0.3275, 0.6943, 0.9587], ["O", 0.1319, 0.5846, 0.8654], ["Ti", 0.1422, 0.0214, 0.9356], ["O", 0.8197, 0.6927, 0.9578], ["Ti", 0.756, 0.9929, 0.6702], ["Ti", 0.4826, 0.683, 0.9379], ["Ga", 0.9343, 0.6961, 0.7349], ["O", 0.2947, 0.7444, 0.7642], ["O", 0.0078, 0.3417, 0.6941], ["O", 0.6701, 0.3269, 0.9593], ["O", 0.7694, 0.5439, 0.753], ["Ti", 0.1477, 0.4611, 0.9364], ["O", 0.4358, 0.9641, 0.6462], ["Ga", 0.0792, 0.6899, 0.6719], ["O", 0.7152, 0.1224, 0.6951], ["O", 0.778, 0.7701, 0.7465], ["O", 0.8614, 0.6531, 0.8959], ["O", 0.8045, 0.1558, 0.9616], ["Ga", 0.9216, 0.6708, 0.8191], ["O", 0.3307, 0.9749, 0.8014], ["Ga", 0.5703, 0.0871, 0.72], ["O", 0.6978, 0.3412, 0.649], ["Ti", 0.0489, 0.005, 0.8321], ["O", 0.98, 0.0945, 0.8566], ["O", 0.2016, 0.1621, 0.9031], ["O", 0.573, 0.7316, 0.7891], ["Ti", 0.0269, 0.4419, 0.8375], ["O", 0.3326, 0.1538, 0.6471], ["O", 0.3131, 0.5531, 0.6961], ["Ga", 0.7171, 0.7971, 0.8149], ["O", 0.0285, 0.5184, 0.6524], ["Ga", 0.7353, 0.1096, 0.7684], ["O", 0.1135, 0.0226, 0.7922], ["O", 0.9757, 0.9097, 0.9164], ["Ga", 0.4748, 0.7875, 0.7636], ["O", 0.872, 0.279, 0.7508], ["O", 0.4979, 0.5655, 0.9609], ["O", 0.3121, 0.6361, 0.6467], ["Ga", 0.2783, 0.5551, 0.8744], ["O", 0.3317, 0.1652, 0.9592], ["O", 0.5599, 0.9775, 0.752], ["Ti", 0.7975, 0.0777, 0.8398], ["O", 0.4275, 0.0762, 0.6995], ["O", 0.8875, 0.2663, 0.8461], ["Ga", 0.821, 0.3145, 0.9396], ["Ga", 0.4971, 0.1923, 0.9446], ["O", 0.7183, 0.8624, 0.8506], ["O", 0.8071, 0.637, 0.6466], ["Ga", 0.1057, 0.2363, 0.8821], ["Ti", 0.8173, 0.7476, 0.9213], ["O", 0.3253, 0.5544, 0.913], ["O", 0.5114, 0.453, 0.6492], ["O", 0.0699, 0.4785, 0.8005], ["O", 0.1912, 0.3774, 0.9629], ["O", 0.0619, 0.1359, 0.7381], ["Ti", 0.9726, 0.5794, 0.8881], ["O", 0.4971, 0.2196, 0.9058], ["O", 0.4389, 0.7021, 0.8604], ["O", 0.6416, 0.5882, 0.698], ["O", 0.237, 0.1062, 0.8461], ["O", 0.13, 0.841, 0.6466], ["Ga", 0.211, 0.1237, 0.7219], ["Ti", 0.3178, 0.9875, 0.6698], ["Ti", 0.9395, 0.9701, 0.7627], ["O", 0.4874, 0.4348, 0.7541], ["O", 0.0513, 0.0445, 0.9638], ["O", 0.5704, 0.8435, 0.6943], ["Ti", 0.646, 0.6087, 0.7663], ["Ga", 0.8082, 0.4046, 0.7378], ["O", 0.506, 0.6625, 0.7388], ["O", 0.7853, 0.4218, 0.6979], ["O", 0.6338, 0.8515, 0.9598]]}, "structure_after_r2scan": {"lattice_angstrom": [[9.567, 5.524, 0.0], [-9.567, 5.524, 0.0], [0.0, 0.0, 46.144]], "sites_fractional": [["Ga", 0.0048, 0.5009, 0.6099], ["Ga", 0.1628, 0.8315, 0.6073], ["Ga", 0.9947, 0.9948, 0.6089], ["Ga", 0.1718, 0.3288, 0.6081], ["Ga", 0.3352, 0.6628, 0.6079], ["Ga", 0.3353, 0.16, 0.6071], ["Ga", 0.5038, 0.493, 0.6096], ["Ga", 0.667, 0.8345, 0.6055], ["Ga", 0.495, 0.9918, 0.6081], ["Ga", 0.6703, 0.3278, 0.6098], ["Ga", 0.8323, 0.6623, 0.6075], ["Ga", 0.8343, 0.1632, 0.6082], ["N", 0.1676, 0.6654, 0.5948], ["N", 0.3302, 0.9943, 0.5931], ["N", 0.1661, 0.1606, 0.5948], ["N", 0.3383, 0.4957, 0.5945], ["N", 0.4968, 0.8285, 0.5931], ["N", 0.504, 0.3283, 0.5943], ["N", 0.6649, 0.6633, 0.595], ["N", 0.8347, 0.0006, 0.5927], ["N", 0.665, 0.1601, 0.595], ["N", 0.8372, 0.4963, 0.5948], ["N", 0.9958, 0.8298, 0.5938], ["N", 0.0046, 0.3339, 0.5959], ["Ga", 0.1666, 0.6664, 0.5522], ["Ga", 0.333, 0.9994, 0.5514], ["Ga", 0.1662, 0.1655, 0.5522], ["Ga", 0.3346, 0.4996, 0.5522], ["Ga", 0.499, 0.833, 0.5514], ["Ga", 0.501, 0.3329, 0.5521], ["Ga", 0.666, 0.6657, 0.552], ["Ga", 0.8341, 0.0008, 0.5513], ["Ga", 0.6661, 0.1658, 0.5524], ["Ga", 0.8341, 0.4992, 0.5523], ["Ga", 0.9993, 0.8333, 0.5518], ["Ga", 0.0008, 0.3339, 0.5525], ["N", 0.0, 0.5, 0.5379], ["N", 0.1667, 0.8333, 0.5379], ["N", 0.0, 0.0, 0.5379], ["N", 0.1667, 0.3333, 0.5379], ["N", 0.3333, 0.6667, 0.5379], ["N", 0.3333, 0.1667, 0.5379], ["N", 0.5, 0.5, 0.5379], ["N", 0.6667, 0.8333, 0.5379], ["N", 0.5, 0.0, 0.5379], ["N", 0.6667, 0.3333, 0.5379], ["N", 0.8333, 0.6667, 0.5379], ["N", 0.8333, 0.1667, 0.5379], ["Ga", 0.0, 0.5, 0.4955], ["Ga", 0.1667, 0.8333, 0.4955], ["Ga", 0.0, 0.0, 0.4955], ["Ga", 0.1667, 0.3333, 0.4955], ["Ga", 0.3333, 0.6667, 0.4955], ["Ga", 0.3333, 0.1667, 0.4955], ["Ga", 0.5, 0.5, 0.4955], ["Ga", 0.6667, 0.8333, 0.4955], ["Ga", 0.5, 0.0, 0.4955], ["Ga", 0.6667, 0.3333, 0.4955], ["Ga", 0.8333, 0.6667, 0.4955], ["Ga", 0.8333, 0.1667, 0.4955], ["N", 0.1667, 0.6667, 0.4816], ["N", 0.3333, 1.0, 0.4816], ["N", 0.1667, 0.1667, 0.4816], ["N", 0.3333, 0.5, 0.4816], ["N", 0.5, 0.8333, 0.4816], ["N", 0.5, 0.3333, 0.4816], ["N", 0.6667, 0.6667, 0.4816], ["N", 0.8333, 1.0, 0.4816], ["N", 0.6667, 0.1667, 0.4816], ["N", 0.8333, 0.5, 0.4816], ["N", 0.0, 0.8333, 0.4816], ["N", 1.0, 0.3333, 0.4816], ["Ga", 0.1667, 0.6667, 0.4392], ["Ga", 0.3333, 1.0, 0.4392], ["Ga", 0.1667, 0.1667, 0.4392], ["Ga", 0.3333, 0.5, 0.4392], ["Ga", 0.5, 0.8333, 0.4392], ["Ga", 0.5, 0.3333, 0.4392], ["Ga", 0.6667, 0.6667, 0.4392], ["Ga", 0.8333, 1.0, 0.4392], ["Ga", 0.6667, 0.1667, 0.4392], ["Ga", 0.8333, 0.5, 0.4392], ["Ga", 0.0, 0.8333, 0.4392], ["Ga", 1.0, 0.3333, 0.4392], ["N", 0.0, 0.5, 0.4253], ["N", 0.1667, 0.8333, 0.4253], ["N", 0.0, 0.0, 0.4253], ["N", 0.1667, 0.3333, 0.4253], ["N", 0.3333, 0.6667, 0.4253], ["N", 0.3333, 0.1667, 0.4253], ["N", 0.5, 0.5, 0.4253], ["N", 0.6667, 0.8333, 0.4253], ["N", 0.5, 0.0, 0.4253], ["N", 0.6667, 0.3333, 0.4253], ["N", 0.8333, 0.6667, 0.4253], ["N", 0.8333, 0.1667, 0.4253], ["Ga", 0.0, 0.5, 0.3829], ["Ga", 0.1667, 0.8333, 0.3829], ["Ga", 0.0, 0.0, 0.3829], ["Ga", 0.1667, 0.3333, 0.3829], ["Ga", 0.3333, 0.6667, 0.3829], ["Ga", 0.3333, 0.1667, 0.3829], ["Ga", 0.5, 0.5, 0.3829], ["Ga", 0.6667, 0.8333, 0.3829], ["Ga", 0.5, 0.0, 0.3829], ["Ga", 0.6667, 0.3333, 0.3829], ["Ga", 0.8333, 0.6667, 0.3829], ["Ga", 0.8333, 0.1667, 0.3829], ["N", 0.1667, 0.6667, 0.369], ["N", 0.3333, 1.0, 0.369], ["N", 0.1667, 0.1667, 0.369], ["N", 0.3333, 0.5, 0.369], ["N", 0.5, 0.8333, 0.369], ["N", 0.5, 0.3333, 0.369], ["N", 0.6667, 0.6667, 0.369], ["N", 0.8333, 1.0, 0.369], ["N", 0.6667, 0.1667, 0.369], ["N", 0.8333, 0.5, 0.369], ["N", 0.0, 0.8333, 0.369], ["N", 1.0, 0.3333, 0.369], ["H", 0.3333, 1.0, 0.3469], ["H", 0.1667, 0.1667, 0.3469], ["H", 0.3333, 0.5, 0.3469], ["H", 0.5, 0.8333, 0.3469], ["H", 0.6667, 0.6667, 0.3469], ["H", 0.6667, 0.1667, 0.3469], ["H", 0.8333, 0.5, 0.3469], ["H", 0.0, 0.8333, 0.3469], ["H", 1.0, 0.3333, 0.3469], ["Ga", 0.9981, 0.4966, 0.9985], ["Ga", 0.1645, 0.8378, 0.9995], ["Ga", 0.0031, 0.0068, 0.0014], ["Ga", 0.1685, 0.3393, 0.0017], ["Ga", 0.3324, 0.6727, 0.9995], ["Ga", 0.3296, 0.1699, 0.9992], ["Ga", 0.499, 0.5091, 0.9995], ["Ga", 0.6646, 0.8374, 0.9999], ["Ga", 0.4962, 0.0052, 0.001], ["Ga", 0.6682, 0.3376, 0.9998], ["Ga", 0.8323, 0.6728, 0.9975], ["Ga", 0.8317, 0.1675, 0.0011], ["N", 0.1624, 0.6679, 0.0124], ["N", 0.3299, 0.0035, 0.0142], ["N", 0.1698, 0.1742, 0.015], ["N", 0.3349, 0.5088, 0.0147], ["N", 0.498, 0.8387, 0.0141], ["N", 0.5, 0.3398, 0.0121], ["N", 0.668, 0.6723, 0.0135], ["N", 0.833, 0.001, 0.0139], ["N", 0.6645, 0.1702, 0.0147], ["N", 0.835, 0.5058, 0.0121], ["N", 0.9985, 0.8358, 0.0134], ["N", 0.9983, 0.3335, 0.0146], ["Ga", 0.166, 0.6666, 0.0555], ["Ga", 0.3328, 0.0004, 0.0563], ["Ga", 0.1677, 0.168, 0.0567], ["Ga", 0.334, 0.5016, 0.0564], ["Ga", 0.4996, 0.8338, 0.0562], ["Ga", 0.4999, 0.3343, 0.0554], ["Ga", 0.6673, 0.6675, 0.0558], ["Ga", 0.8331, 0.9999, 0.0562], ["Ga", 0.6662, 0.167, 0.0565], ["Ga", 0.834, 0.5013, 0.0553], ["Ga", 0.9995, 0.8329, 0.0558], ["Ga", 0.9998, 0.3335, 0.0564], ["N", 0.0, 0.5, 0.0702], ["N", 0.1667, 0.8333, 0.0702], ["N", 0.0, 0.0, 0.0702], ["N", 0.1667, 0.3333, 0.0702], ["N", 0.3333, 0.6667, 0.0702], ["N", 0.3333, 0.1667, 0.0702], ["N", 0.5, 0.5, 0.0702], ["N", 0.6667, 0.8333, 0.0702], ["N", 0.5, 0.0, 0.0702], ["N", 0.6667, 0.3333, 0.0702], ["N", 0.8333, 0.6667, 0.0702], ["N", 0.8333, 0.1667, 0.0702], ["Ga", 0.0, 0.5, 0.1126], ["Ga", 0.1667, 0.8333, 0.1126], ["Ga", 0.0, 0.0, 0.1126], ["Ga", 0.1667, 0.3333, 0.1126], ["Ga", 0.3333, 0.6667, 0.1126], ["Ga", 0.3333, 0.1667, 0.1126], ["Ga", 0.5, 0.5, 0.1126], ["Ga", 0.6667, 0.8333, 0.1126], ["Ga", 0.5, 0.0, 0.1126], ["Ga", 0.6667, 0.3333, 0.1126], ["Ga", 0.8333, 0.6667, 0.1126], ["Ga", 0.8333, 0.1667, 0.1126], ["N", 0.1667, 0.6667, 0.1264], ["N", 0.3333, 1.0, 0.1264], ["N", 0.1667, 0.1667, 0.1264], ["N", 0.3333, 0.5, 0.1264], ["N", 0.5, 0.8333, 0.1264], ["N", 0.5, 0.3333, 0.1264], ["N", 0.6667, 0.6667, 0.1264], ["N", 0.8333, 1.0, 0.1264], ["N", 0.6667, 0.1667, 0.1264], ["N", 0.8333, 0.5, 0.1264], ["N", 0.0, 0.8333, 0.1264], ["N", 1.0, 0.3333, 0.1264], ["Ga", 0.1667, 0.6667, 0.1689], ["Ga", 0.3333, 1.0, 0.1689], ["Ga", 0.1667, 0.1667, 0.1689], ["Ga", 0.3333, 0.5, 0.1689], ["Ga", 0.5, 0.8333, 0.1689], ["Ga", 0.5, 0.3333, 0.1689], ["Ga", 0.6667, 0.6667, 0.1689], ["Ga", 0.8333, 1.0, 0.1689], ["Ga", 0.6667, 0.1667, 0.1689], ["Ga", 0.8333, 0.5, 0.1689], ["Ga", 0.0, 0.8333, 0.1689], ["Ga", 1.0, 0.3333, 0.1689], ["N", 0.0, 0.5, 0.1827], ["N", 0.1667, 0.8333, 0.1827], ["N", 0.0, 0.0, 0.1827], ["N", 0.1667, 0.3333, 0.1827], ["N", 0.3333, 0.6667, 0.1827], ["N", 0.3333, 0.1667, 0.1827], ["N", 0.5, 0.5, 0.1827], ["N", 0.6667, 0.8333, 0.1827], ["N", 0.5, 0.0, 0.1827], ["N", 0.6667, 0.3333, 0.1827], ["N", 0.8333, 0.6667, 0.1827], ["N", 0.8333, 0.1667, 0.1827], ["Ga", 0.0, 0.5, 0.2251], ["Ga", 0.1667, 0.8333, 0.2251], ["Ga", 0.0, 0.0, 0.2251], ["Ga", 0.1667, 0.3333, 0.2251], ["Ga", 0.3333, 0.6667, 0.2251], ["Ga", 0.3333, 0.1667, 0.2251], ["Ga", 0.5, 0.5, 0.2251], ["Ga", 0.6667, 0.8333, 0.2251], ["Ga", 0.5, 0.0, 0.2251], ["Ga", 0.6667, 0.3333, 0.2251], ["Ga", 0.8333, 0.6667, 0.2251], ["Ga", 0.8333, 0.1667, 0.2251], ["N", 0.1667, 0.6667, 0.239], ["N", 0.3333, 1.0, 0.239], ["N", 0.1667, 0.1667, 0.239], ["N", 0.3333, 0.5, 0.239], ["N", 0.5, 0.8333, 0.239], ["N", 0.5, 0.3333, 0.239], ["N", 0.6667, 0.6667, 0.239], ["N", 0.8333, 1.0, 0.239], ["N", 0.6667, 0.1667, 0.239], ["N", 0.8333, 0.5, 0.239], ["N", 0.0, 0.8333, 0.239], ["N", 1.0, 0.3333, 0.239], ["H", 0.3333, 1.0, 0.2611], ["H", 0.1667, 0.1667, 0.2611], ["H", 0.3333, 0.5, 0.2611], ["H", 0.5, 0.8333, 0.2611], ["H", 0.6667, 0.6667, 0.2611], ["H", 0.6667, 0.1667, 0.2611], ["H", 0.8333, 0.5, 0.2611], ["H", 0.0, 0.8333, 0.2611], ["H", 1.0, 0.3333, 0.2611], ["Ti", 0.7028, 0.5009, 0.6714], ["O", 0.8247, 0.0032, 0.7539], ["O", 0.9945, 0.8232, 0.8422], ["O", 0.2729, 0.9534, 0.9095], ["Ti", 0.3715, 0.4681, 0.7279], ["O", 0.2143, 0.4108, 0.7463], ["O", 0.7267, 0.0767, 0.8076], ["O", 0.9906, 0.4524, 0.9589], ["O", 0.8833, 0.4161, 0.9048], ["O", 0.6991, 0.1524, 0.9168], ["Ti", 0.2759, 0.8172, 0.9323], ["Ga", 0.1281, 0.6048, 0.7731], ["O", 0.761, 0.6462, 0.8046], ["O", 0.4967, 0.8593, 0.9142], ["Ga", 0.6397, 0.0033, 0.9428], ["O", 0.6631, 0.0234, 0.8679], ["Ga", 0.675, 0.752, 0.7123], ["O", 0.167, 0.0038, 0.6909], ["Ga", 0.3477, 0.3067, 0.6644], ["O", 0.4892, 0.0177, 0.9598], ["O", 0.205, 0.3341, 0.6486], ["O", 0.6326, 0.2385, 0.7453], ["O", 0.0687, 0.7254, 0.7908], ["Ga", 0.8238, 0.2916, 0.6748], ["O", 0.892, 0.9552, 0.8052], ["Ga", 0.3289, 0.1083, 0.8838], ["O", 0.837, 0.8993, 0.6951], ["O", 0.8432, 0.1665, 0.6483], ["O", 0.1375, 0.6604, 0.917], ["O", 0.6578, 0.8733, 0.6436], ["Ga", 0.4019, 0.7345, 0.6804], ["O", 0.963, 0.7161, 0.6945], ["Ga", 0.4045, 0.1254, 0.8237], ["O", 0.0544, 0.8736, 0.7461], ["Ti", 0.5913, 0.8265, 0.8798], ["Ga", 0.4915, 0.2569, 0.7639], ["O", 0.1893, 0.3829, 0.8564], ["O", 0.9495, 0.976, 0.6474], ["O", 0.3239, 0.0973, 0.7519], ["Ga", 0.0365, 0.2787, 0.7318], ["O", 0.0127, 0.5616, 0.7405], ["O", 0.3298, 0.3001, 0.7046], ["O", 0.5111, 0.2745, 0.8024], ["Ga", 0.6014, 0.1395, 0.8846], ["O", 0.4653, 0.0984, 0.8584], ["O", 0.2656, 0.7841, 0.6887], ["Ti", 0.2087, 0.9218, 0.7769], ["O", 0.0634, 0.3175, 0.911], ["O", 0.6448, 0.7343, 0.9088], ["O", 0.1748, 0.8602, 0.9591], ["Ga", 0.1681, 0.4566, 0.67], ["O", 0.9215, 0.5281, 0.8441], ["Ga", 0.9873, 0.8875, 0.6769], ["O", 0.3323, 0.6963, 0.9589], ["O", 0.1409, 0.5832, 0.8657], ["Ti", 0.1446, 0.0153, 0.9357], ["O", 0.8231, 0.6888, 0.9579], ["Ti", 0.7628, 0.9874, 0.6706], ["Ti", 0.4867, 0.6809, 0.9381], ["Ga", 0.9417, 0.6884, 0.7353], ["O", 0.3052, 0.7398, 0.765], ["O", 0.0172, 0.3348, 0.6946], ["O", 0.671, 0.3238, 0.9593], ["O", 0.7785, 0.5354, 0.7537], ["Ti", 0.1474, 0.4563, 0.9361], ["O", 0.4426, 0.9645, 0.6463], ["Ga", 0.0871, 0.6844, 0.6725], ["O", 0.7232, 0.1165, 0.6955], ["O", 0.7886, 0.7618, 0.7465], ["O", 0.8615, 0.6425, 0.8959], ["O", 0.8061, 0.1534, 0.9619], ["Ga", 0.9319, 0.6644, 0.8195], ["O", 0.3407, 0.9662, 0.8022], ["Ga", 0.578, 0.0785, 0.7205], ["O", 0.7042, 0.3395, 0.6493], ["Ti", 0.0572, 0.9969, 0.8323], ["O", 0.9896, 0.09, 0.8566], ["O", 0.2052, 0.1552, 0.9031], ["O", 0.5849, 0.7255, 0.7896], ["Ti", 0.0364, 0.4372, 0.8383], ["O", 0.3366, 0.1495, 0.6475], ["O", 0.3225, 0.5471, 0.6965], ["Ga", 0.7269, 0.7904, 0.8158], ["O", 0.035, 0.5132, 0.6527], ["Ga", 0.7474, 0.1019, 0.769], ["O", 0.1241, 0.0133, 0.7928], ["O", 0.9798, 0.9015, 0.916], ["Ga", 0.4849, 0.7808, 0.7643], ["O", 0.883, 0.2716, 0.7512], ["O", 0.4995, 0.5624, 0.9611], ["O", 0.3194, 0.6333, 0.6471], ["Ga", 0.2872, 0.5539, 0.8748], ["O", 0.3343, 0.1605, 0.9591], ["O", 0.5713, 0.9711, 0.7527], ["Ti", 0.8082, 0.0738, 0.8408], ["O", 0.4339, 0.0678, 0.7004], ["O", 0.8972, 0.262, 0.8473], ["Ga", 0.8231, 0.3117, 0.9399], ["Ga", 0.4993, 0.1875, 0.9441], ["O", 0.7291, 0.8578, 0.8514], ["O", 0.8129, 0.6367, 0.6472], ["Ga", 0.1115, 0.2316, 0.8823], ["Ti", 0.821, 0.7401, 0.9212], ["O", 0.3278, 0.5529, 0.9136], ["O", 0.517, 0.4505, 0.6495], ["O", 0.0812, 0.4725, 0.8013], ["O", 0.1942, 0.3775, 0.963], ["O", 0.0742, 0.1299, 0.7392], ["Ti", 0.9789, 0.5753, 0.8881], ["O", 0.5007, 0.2158, 0.9053], ["O", 0.4484, 0.6988, 0.8608], ["O", 0.6476, 0.5802, 0.6989], ["O", 0.2459, 0.1023, 0.8459], ["O", 0.1345, 0.8356, 0.6472], ["Ga", 0.222, 0.1169, 0.7224], ["Ti", 0.324, 0.9825, 0.6705], ["Ti", 0.9523, 0.9628, 0.7635], ["O", 0.4974, 0.4281, 0.7548], ["O", 0.0518, 0.0398, 0.9633], ["O", 0.5777, 0.8378, 0.6955], ["Ti", 0.6564, 0.6014, 0.7669], ["Ga", 0.8189, 0.3976, 0.7381], ["O", 0.5157, 0.6558, 0.7396], ["O", 0.7953, 0.4168, 0.6982], ["O", 0.6365, 0.8486, 0.9602]]}, "definitions": "The barrier for holes is the channel's valence edge less the insulator's, and that for electrons is the insulator's conduction edge less the channel's. By our own rule, the glass's valence edge passes over one filled level for every 20 anions, which in oxides usually puts it 0.2 to 0.7 eV under the highest, and with nitrogen can put it further. Its conduction edge passes over up to as many empty levels that are spread over fewer than ten atoms.", "run_times": ["r²SCAN and HSE06 on the channel's crystal (4 atoms): 11 s on 16 vCPUs (Intel Xeon).", "melt, quench and vibrations of the glass with PET-MAD, 6 runs (116 atoms): 2,229 to 3,043 s each on 4 vCPUs (AMD EPYC).", "r²SCAN relaxation of the glass in the DFT code, 6 runs (116 atoms): 221 to 448 s each on 16 vCPUs (AMD EPYC).", "levels of the glass in the DFT code, once with HSE06 and twice with dielectric-dependent PBE0, 6 runs (116 atoms): 527 to 951 s each on 16 vCPUs (AMD EPYC, Intel Xeon).", "melt and quench of the insulator on the channel with PET-MAD, 10 runs (293 atoms): 1,078 to 2,551 s each on 16 vCPUs (AMD EPYC, Intel Xeon).", "r²SCAN relaxation of the stack in the DFT code, 10 runs (383 atoms): 368 to 882 s each on 16 vCPUs (AMD EPYC, Intel Xeon)."]}